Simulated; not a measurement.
{"reaction": "[Hf(C₂O₄)₂(OH)₂(H₂O)]²⁻ + C₂H₂O₄ ⇌ [Hf(C₂O₄)₃(H₂O)₂]²⁻ + H₂O", "what": "Exchange of hydroxide, oxide or water for C₂H₂O₄, to give Hf(IV) with 3 × oxalate, at a net charge of −2", "ligand": {"name": "oxalate", "as_a_neutral_molecule": "C₂H₂O₄", "SMILES_without_its_movable_protons,_and_with_its_donors_numbered": "[O-:1]C(=[O:2])C([O-:3])=[O:4]"}, "about": "An equilibrium in water at 25 °C and infinite dilution, of the sort that decides what wet etches, cleans and polishes dissolve and keep in solution. A complex here has one central atom, and is given in its lowest form found, with whatever number of bound waters that has. Ions and ligands are crossed to fill series, so many of these species would really precipitate, polymerise or react further, or form too slowly to be seen, and none of that is considered.", "series": ["Exchange of hydroxide, oxide or water for C₂H₂O₄, to give M(IV) with 3 × oxalate, at a net charge of −2", "Exchange of hydroxide, oxide or water for L, with a charge of 0, to give Hf(IV) with 3 × L, at a net charge of −2", "Exchange of hydroxide, oxide or water for C₂H₂O₄, to give Hf(IV) with n × oxalate, at a net charge of −2", "Exchange of hydroxide, oxide or water for C₂H₂O₄, to give Hf(IV) with 3 × oxalate, at a net charge of q"], "method": {"solvent": "There are two models of the water, both inside a continuum. The fuller one gives each solute 12 explicit outer waters, beyond any that are bound to its centre. The other has no outer waters. The continuum has no hydrogen bonds, and hydrates small or highly charged ions too weakly, so without outer waters a reaction that neutralises charge is often too favourable by many powers of ten.", "structures": "The learned potential OrbMol-v2, with a cheap continuum and corrections from DFT, searched the number of bound waters, the donors, the protons' places, the shape and the conformation. The lowest forms were then relaxed in B3LYP-D4 by PySCF, in C-PCM water with SMD's radii, with def2-SVP on H to F, def2-TZVP on heavier atoms (less the main groups' f functions), and diffuse functions on N, chalcogens and halogens. They were ranked by their free energy in ωB97M-V, the main method, less 8 kJ/mol for each bound water, which is our estimate of its gain from outer waters. The lowest was given outer waters, as were any close second and any likely form with one or two more bound waters, which may last only among outer ones. The lowest of those was then taken, by that method and the potential's vibrations, or by DFT's own where those were in doubt. It's used in every method. The model with no outer waters uses the form from which that cluster was begun, which needn't be its own lowest. Except under its clusters, a species is described below as it is with no outer waters.", "outer_waters": "The learned potential searched about 250 arrangements of the outer waters on that form, and B3LYP-D4 relaxed the whole of the likeliest cluster in which the solute keeps its protons and ligands. Its vibrations are from one-sided differences of DFT's forces, less the potential's estimate of their anharmonic error. A solute X has the chemical potential of X(H₂O)₁₂, less that of (H₂O)₁₂ at a twelfth of the liquid's concentration. One minimum so stands for the liquid's many arrangements. Bound waters may come off as it relaxes, which leaves more than 12 outer ones, and those further ones are subtracted at water's own chemical potential. The solute's conformation isn't searched again among the waters, so it may keep an inner hydrogen bond that they would really open. A free ligand, or an ion with only water's ligands, usually has the mean of two or three independent searches. Any CCSD(T) value with outer waters is ωB97M-V's, plus what CCSD(T) changes in the reaction without them, in which each proton is for this counted as H₃O⁺ less H₂O. There is none if a species has another form among the waters.", "free_energies": "All methods share the terms for nuclear motion: a rigid rotor with B3LYP-D4's unscaled harmonic vibrations, from differences of its forces, with Grimme's free-rotor entropy for modes under about 100 cm⁻¹. Small imaginary wavenumbers, which waters' nearly free turns often give, count as real. The terms include the spin's multiplicity and the symmetry number, which for a complex and its clusters is that of its donors on the nearest ideal polyhedron, halved if it's chiral and its ligand isn't. A linear complex has the whole molecule's, if that is larger. Other forms, conformers and orbital degeneracy aren't counted. Solutes are at 1 mol/L, and water is the pure liquid.", "stand_ins": "So it searched again, with a closed-shell element standing in for the centre, for the forms and outer waters of [Hf(C₂O₄)₂(OH)₂(H₂O)]²⁻, and for the forms and outer waters of [Hf(C₂O₄)₃(H₂O)₂]²⁻. DFT relaxed both results with the real element, and the second was taken if it was clearly lower or a new form.", "energies": "Final energies are single points by PySCF, in the def2-TZVPD basis with density fitting, in SMD's continuum of water at 25 °C, with SMD18's radii for Br and I and at least 2 Å for each metal. Elements past Kr have def2's scalar-relativistic core potentials, and there is no other relativity, no spin–orbit coupling and no counterpoise correction. The second continuum is C-PCM, with 1.2 times the van der Waals radii (1.32 Å for H, and at least 2.4 Å for metals) and no surface tensions. The values in a vacuum are on the same structures. There most ions with two or more negative charges don't bind their last electrons, which only the basis holds in.", "water": "With outer waters, a water molecule's chemical potential is the step from (H₂O)₁₂ to (H₂O)₁₃, by the means of about 16 searches of each. Without them, it's that of one molecule in the continuum, at 55.34 mol/L.", "properties": "Charges, spins and Wiberg's bond orders are of ωB97M-V's orbitals in SMD, in intrinsic atomic orbitals that are built on the free atoms' Hartree–Fock orbitals. The frontier levels are that calculation's too, where the lowest empty one is often a diffuse state, and the dipole is about the centre of mass.", "tests": "Of 464 species that were searched again with twice the starts, 13 came out over 14 kJ/mol lower with outer waters, which is 2.5 powers of ten in a constant, and 13 as much higher. The largest fall was 25 kJ/mol. Of 925 searches of outer waters on ions that had several, 1 ended over 25 kJ/mol above their middle one, or the lower of two. Such a stray is left out, but wouldn't be noticed in a complex with a ligand, which nearly always has only one. In 189 reactions with no outer waters, ωB97M-V/def2-QZVPPD was 2.9 kJ/mol from the main method on average (4.2% of their free energies' mean size). In 189 reactions with no outer waters, ωB97M-V by Psi4 was 0.9 kJ/mol from the main method on average (1.3% of their free energies' mean size).", "runs": "The runs below include those on rival forms, whose warnings needn't apply to the forms that are used."}, "results": [{"model": "with 12 outer waters", "equation": "[Hf(C₂O₄)₂(OH)₂(H₂O)]²⁻ + C₂H₂O₄ ⇌ [Hf(C₂O₄)₃(H₂O)₂]²⁻ + H₂O", "known_error": "We found too few measured constants of this sort to check it. As a rough guide, this is the check of our binding constants. Against 553 binding constants that were measured, or follow from measured constants, ωB97M-V's values with 12 outer waters were 2.5 powers of ten off on average (50% of their mean size), with a mean error of +1.8.", "scatter": "Independent searches of one solute's outer waters scatter by about 6 kJ/mol, which here is a standard deviation of about 1.5 in the value.", "log₁₀ K of exchange": {"ωB97M-V": 13.1, "PBE0-D3(BJ)": 12.0, "r²SCAN-D4": 11.4}, "agreement": "The 3 methods agree in sign, and span 1.7, or 13% of ωB97M-V's value. They share the structures and the model of the water, whose errors aren't in that spread."}, {"model": "with no outer waters", "equation": "[Hf(C₂O₄)₂(OH)₂(H₂O)]²⁻ + C₂H₂O₄ ⇌ [Hf(C₂O₄)₃(H₂O)₂]²⁻ + H₂O", "known_error": "We found too few measured constants of this sort to check it. As a rough guide, this is the check of our binding constants. Against 553 binding constants that were measured, or follow from measured constants, ωB97M-V's values with no outer waters were 9.3 powers of ten off on average (185% of their mean size), with a mean error of +9.3.", "log₁₀ K of exchange": {"ωB97M-V": 14.5, "PBE0-D3(BJ)": 13.7, "r²SCAN-D4": 13.9, "LC-ωPBE-D3(BJ)": 14.3}, "agreement": "The 4 methods agree in sign, and span 0.8, or 6% of ωB97M-V's value. They share the structures and the model of the water, whose errors aren't in that spread.", "in_another_continuum": {"ωB97M-V in C-PCM": 12.9}}], "free_energy's_parts_kJ_per_mol": {"ωB97M-V energy in a vacuum": -133.2, "ωB97M-V SMD solvation": 17.3, "B3LYP-D4 nuclear motion, with spin and symmetry": 33.2, "total with no outer waters": -82.7, "ωB97M-V change to the model with outer waters": 7.9, "total with 12 outer waters": -74.8}, "species": [{"species": "[Hf(C₂O₄)₂(OH)₂(H₂O)]²⁻", "spin": "singlet", "coordination_number": 7, "shape": "pentagonal bipyramidal", "opposite_each_other": ["OH and OH"], "bonds_to_the_centre": [{"donor": "carboxyl O of C₂O₄", "B3LYP-D4_lengths_Å": [2.181, 2.194, 2.221, 2.231], "ωB97M-V_bond_orders": [0.47, 0.45, 0.42, 0.41]}, {"donor": "OH", "B3LYP-D4_lengths_Å": [2.032, 2.033], "ωB97M-V_bond_orders": [0.77, 0.77]}, {"donor": "H₂O", "B3LYP-D4_lengths_Å": [2.318], "ωB97M-V_bond_orders": [0.32]}], "ωB97M-V_charges_e": {"Hf": 1.68, "C₂O₄, on average": -1.42, "OH, on average": -0.51, "H₂O": 0.18}, "most_positive_proton": {"on": "O", "ωB97M-V_charge_e": 0.436, "B3LYP-D4_bond_length_Å": 0.972}, "ωB97M-V_levels_eV": {"highest filled": -9.791, "lowest empty": 0.819}, "ωB97M-V_dipole_D": 15.09, "ωB97M-V_SMD_solvation_energy_kJ_per_mol": -781.5, "B3LYP-D4_zero_point_energy_kJ_per_mol": 262.6, "symmetry_number": 2, "searched": {"relaxations by the learned potential": 616, "constitutions ranked by DFT": 59, "forms that DFT began to relax": 18}, "other_forms": [{"form": "[Hf(C₂O₄)₂(OH)₂]²⁻", "spin": "singlet", "shape": "octahedral", "donors": {"carboxyl O of C₂O₄": 4, "OH": 2}, "free_energy_above_it_with_no_outer_waters_kJ_per_mol": {"ωB97M-V": -1.8, "PBE0-D3(BJ)": -10.0, "r²SCAN-D4": -1.8, "LC-ωPBE-D3(BJ)": -7.3}}, {"form": "[Hf(C₂O₄)₂(OH)₂(H₂O)₂]²⁻", "spin": "singlet", "shape": "dodecahedral", "donors": {"carboxyl O of C₂O₄": 4, "OH": 2, "H₂O": 2}, "free_energy_above_it_with_no_outer_waters_kJ_per_mol": {"ωB97M-V": 24.8, "PBE0-D3(BJ)": 31.9, "r²SCAN-D4": 23.6, "LC-ωPBE-D3(BJ)": 32.0}}], "forms_compared_with_outer_waters": {"about": "Each is from its own search, and as DFT left it. Their free energies are by ωB97M-V and the learned potential's vibrations, and are unsure by about 10 kJ/mol. ", "forms": [{"form": "[Hf(C₂O₄)₂(OH)₂(H₂O)]²⁻", "spin": "singlet", "shape": "pentagonal bipyramidal", "donors": {"carboxyl O of C₂O₄": 4, "OH": 2, "H₂O": 1}, "free_energy_kJ_per_mol": 0}, {"form": "[Hf(C₂O₄)₂(OH)₂]²⁻", "spin": "singlet", "shape": "octahedral", "donors": {"carboxyl O of C₂O₄": 4, "OH": 2}, "free_energy_kJ_per_mol": 33}]}, "its_clusters_with_outer_waters": [{"hydrogen_bonds_given_to_the_outer_waters": 4, "hydrogen_bonds_taken_from_them": 8, "ωB97M-V_charge_on_them_e": -0.3, "B3LYP-D4_bonds_to_the_centre_Å": {"carboxyl O of C₂O₄": [2.182, 2.193, 2.202, 2.222], "OH": [2.048, 2.088], "H₂O": [2.277]}, "ωB97M-V_chemical_potential_less_that_with_no_outer_waters_kJ_per_mol": -25.7}]}, {"species": "C₂H₂O₄", "spin": "singlet", "the_ligands'_movable_protons_are_on": {"carboxyl O": 2}, "most_positive_proton": {"on": "O", "ωB97M-V_charge_e": 0.444, "B3LYP-D4_bond_length_Å": 0.978}, "ωB97M-V_most_negative_donor's_charge_e": -0.55, "ωB97M-V_levels_eV": {"highest filled": -10.83, "lowest empty": 0.26}, "ωB97M-V_dipole_D": 4.28, "ωB97M-V_SMD_solvation_energy_kJ_per_mol": -45.9, "B3LYP-D4_zero_point_energy_kJ_per_mol": 126.8, "symmetry_number": 1, "searched": {"relaxations by the learned potential": 176, "constitutions ranked by DFT": 1, "forms that DFT began to relax": 4}, "its_clusters_with_outer_waters": [{"hydrogen_bonds_given_to_the_outer_waters": 2, "hydrogen_bonds_taken_from_them": 3, "ωB97M-V_charge_on_them_e": 0.19, "ωB97M-V_chemical_potential_less_that_with_no_outer_waters_kJ_per_mol": -1.9}, {"hydrogen_bonds_given_to_the_outer_waters": 2, "hydrogen_bonds_taken_from_them": 2, "ωB97M-V_charge_on_them_e": 0.16, "ωB97M-V_chemical_potential_less_that_with_no_outer_waters_kJ_per_mol": -6.9}, {"hydrogen_bonds_given_to_the_outer_waters": 2, "hydrogen_bonds_taken_from_them": 4, "ωB97M-V_charge_on_them_e": 0.23, "ωB97M-V_chemical_potential_less_that_with_no_outer_waters_kJ_per_mol": -8.8}]}, {"species": "[Hf(C₂O₄)₃(H₂O)₂]²⁻", "spin": "singlet", "coordination_number": 8, "shape": "square antiprismatic", "bonds_to_the_centre": [{"donor": "carboxyl O of C₂O₄", "B3LYP-D4_lengths_Å": [2.177, 2.179, 2.18, 2.181, 2.199, 2.207], "ωB97M-V_bond_orders": [0.48, 0.47, 0.48, 0.48, 0.45, 0.43]}, {"donor": "H₂O", "B3LYP-D4_lengths_Å": [2.305, 2.318], "ωB97M-V_bond_orders": [0.34, 0.32]}], "ωB97M-V_charges_e": {"Hf": 1.75, "C₂O₄, on average": -1.38, "H₂O, on average": 0.2}, "most_positive_proton": {"on": "O", "ωB97M-V_charge_e": 0.44, "B3LYP-D4_bond_length_Å": 0.971}, "ωB97M-V_levels_eV": {"highest filled": -9.878, "lowest empty": 0.667}, "ωB97M-V_dipole_D": 18.66, "ωB97M-V_SMD_solvation_energy_kJ_per_mol": -779.3, "B3LYP-D4_zero_point_energy_kJ_per_mol": 338.3, "symmetry_number": 0.5, "searched": {"relaxations by the learned potential": 792, "constitutions ranked by DFT": 64, "forms that DFT began to relax": 18}, "other_forms": [{"form": "[Hf(C₂O₄)₃(H₂O)]²⁻", "spin": "singlet", "shape": "capped octahedral", "donors": {"carboxyl O of C₂O₄": 6, "H₂O": 1}, "free_energy_above_it_with_no_outer_waters_kJ_per_mol": {"ωB97M-V": 11.5, "PBE0-D3(BJ)": 2.9, "r²SCAN-D4": 10.6, "LC-ωPBE-D3(BJ)": 6.2}}], "B3LYP-D4_harmonic_wavenumbers_cm⁻¹": "26 36 37 56 61 69 76 96 104 114 127 162 165 181 189 198 221 227 235 236 243 263 267 272 296 316 344 346 349 413 454 487 489 491 522 532 550 584 592 597 614 629 781 783 787 857 858 860 908 910 922 1299 1305 1311 1409 1412 1433 1552 1575 1691 1692 1697 1704 1705 1727 3735 3742 3814 3822", "B3LYP-D4_atoms_Å": "Hf 0.000 0.000 0.000; O -0.957 0.247 -1.943; C -1.917 1.084 -2.128; O -2.518 1.274 -3.182; C -2.269 1.879 -0.837; O -1.526 1.549 0.160; O -3.164 2.720 -0.827; O 1.139 1.701 0.747; C 2.220 2.102 0.174; O 2.927 3.037 0.538; C 2.578 1.263 -1.090; O 1.727 0.327 -1.322; O 3.578 1.514 -1.758; O -0.465 0.058 2.157; C -1.403 -0.668 2.647; O -1.761 -0.697 3.823; C -2.099 -1.568 1.578; O -1.587 -1.434 0.403; O -3.030 -2.309 1.877; O 0.449 -1.960 -1.153; O 1.610 -1.195 1.137; H 0.872 -1.831 -2.019; H -0.336 -2.510 -1.307; H 2.408 -1.445 0.643; H 1.913 -0.804 1.973", "its_clusters_with_outer_waters": [{"hydrogen_bonds_given_to_the_outer_waters": 4, "hydrogen_bonds_taken_from_them": 10, "ωB97M-V_charge_on_them_e": -0.14, "B3LYP-D4_bonds_to_the_centre_Å": {"carboxyl O of C₂O₄": [2.171, 2.175, 2.182, 2.227, 2.227, 2.228], "H₂O": [2.243, 2.258]}, "ωB97M-V_chemical_potential_less_that_with_no_outer_waters_kJ_per_mol": -32.7}], "the_first_cluster's_B3LYP-D4_atoms_Å": "Hf 0.000 0.000 0.000; O -1.245 0.137 -1.842; C -2.333 0.812 -1.821; O -3.257 0.713 -2.632; C -2.415 1.786 -0.610; O -1.451 1.614 0.225; O -3.323 2.606 -0.512; O 1.198 1.700 0.795; C 2.186 2.161 0.136; O 3.003 2.995 0.547; C 2.305 1.539 -1.286; O 1.366 0.711 -1.536; O 3.227 1.816 -2.059; O -0.351 -0.029 2.199; C -1.273 -0.762 2.705; O -1.526 -0.874 3.905; C -2.088 -1.536 1.629; O -1.666 -1.322 0.439; O -3.033 -2.265 1.931; O 0.460 -1.864 -1.188; O 1.774 -1.041 0.896; H 0.444 -1.774 -2.170; H -0.018 -2.708 -0.960; H 2.523 -1.268 0.269; H 2.146 -0.654 1.736; O 3.168 -0.804 -3.407; H 3.243 0.141 -3.169; H 2.212 -0.927 -3.577; O 4.803 4.916 -0.480; H 4.154 4.274 -0.130; H 5.210 4.425 -1.226; O -3.347 -2.529 5.217; H -3.111 -2.358 6.140; H -2.729 -1.966 4.697; O -3.399 -2.166 -2.875; H -2.524 -2.406 -3.216; H -3.391 -1.187 -2.866; O -0.761 -4.149 -0.499; H -1.753 -4.066 -0.532; H -0.538 -4.949 -0.998; O 3.385 2.526 3.268; H 3.271 2.794 2.327; H 4.344 2.527 3.413; O 2.280 -0.015 3.305; H 2.691 0.884 3.306; H 1.318 0.149 3.266; O 0.291 -1.161 -3.803; H -0.163 -1.735 -4.438; H -0.402 -0.583 -3.419; O -3.445 -3.718 -0.521; H -3.497 -3.083 -1.271; H -3.448 -3.170 0.292; O 5.609 3.178 -2.552; H 4.800 2.663 -2.343; H 6.344 2.606 -2.283; O 3.743 -1.607 -0.797; H 3.949 -2.554 -0.803; H 3.508 -1.387 -1.733; O 0.616 -3.509 1.888; H 1.023 -2.674 1.587; H 0.095 -3.804 1.113"}], "run_times": ["a search by a learned potential (OrbMol-v2, with a cheap continuum), with single points and forces by B3LYP-D4 in C-PCM water in PySCF, 2 runs (29 to 34 atoms): 1,315 to 2,022 s each on 16 vCPUs (AMD EPYC).", "relaxation of the likeliest forms by B3LYP-D4 in C-PCM water, in PySCF, 4 runs (23 to 28 atoms): 828 to 1,383 s each on 16 vCPUs (AMD EPYC, Intel Xeon).", "a search by a learned potential (OrbMol-v2, with a cheap continuum and a closed-shell stand-in for the centre), with single points and forces by B3LYP-D4 in C-PCM water in PySCF, 2 runs (29 to 34 atoms): 788 to 1,752 s each on 16 vCPUs (AMD EPYC).", "a search by a learned potential (OrbMol-v2, with a cheap continuum), with single points by B3LYP-D4 in C-PCM water in PySCF, 2 runs (3 to 8 atoms): 18 to 63 s each on 8 vCPUs (AMD EPYC).", "relaxation of the likeliest forms by B3LYP-D4 in C-PCM water, in PySCF, 2 runs (3 to 8 atoms): 17 to 76 s each on 4 vCPUs (AMD EPYC).", "vibrations by B3LYP-D4 in C-PCM water, in PySCF, 2 runs (3 to 8 atoms): 5 to 92 s each on 4 vCPUs (AMD EPYC).", "def2-TZVPD single points in PySCF, in four functionals in SMD water, and in ωB97M-V also in C-PCM and a vacuum, 6 runs (3 to 17 atoms): 11 to 1,088 s each on 4 vCPUs (AMD EPYC).", "def2-TZVPD single points in PySCF, in four functionals in SMD water, and in ωB97M-V also in C-PCM and a vacuum, 7 runs (20 to 25 atoms): 560 to 1,617 s each on 8 vCPUs (AMD EPYC, Intel Xeon).", "vibrations by B3LYP-D4 in C-PCM water, in PySCF, 5 runs (17 to 25 atoms): 504 to 3,066 s each on 16 vCPUs (AMD EPYC).", "a search for forms with more bound waters by a learned potential (OrbMol-v2, with a cheap continuum), with single points by B3LYP-D4 in C-PCM water in PySCF (23 atoms): 75 s on 8 vCPUs (Intel Xeon).", "a search of outer waters by a learned potential (OrbMol-v2, with a cheap continuum), 6 runs (44 to 61 atoms): 692 to 1,391 s each on 32 vCPUs (AMD EPYC, Intel Xeon).", "relaxation with outer waters by B3LYP-D4 in C-PCM water, in PySCF, 4 runs (56 to 61 atoms): 1,063 to 1,577 s each on 32 vCPUs (AMD EPYC).", "a search of outer waters by a learned potential (OrbMol-v2, with a cheap continuum), with a closed-shell stand-in for the centre, 3 runs (53 to 61 atoms): 834 to 1,630 s each on 32 vCPUs (AMD EPYC, Intel Xeon).", "def2-TZVPD single points in PySCF, in three functionals in SMD water, 2 runs (53 to 56 atoms): 973 to 1,150 s each on 32 vCPUs (AMD EPYC).", "relaxation with outer waters by B3LYP-D4 in C-PCM water, in PySCF, 5 runs (44 to 53 atoms): 292 to 2,195 s each on 16 vCPUs (AMD EPYC, Intel Xeon).", "vibrations with outer waters by B3LYP-D4 in C-PCM water, in PySCF, 10 runs (44 to 61 atoms): 1,257 to 6,510 s each on 32 vCPUs (AMD EPYC, Intel Xeon).", "def2-TZVPD single points in PySCF, in three functionals in SMD water, 3 runs (44 atoms): 649 to 722 s each on 16 vCPUs (AMD EPYC, Intel Xeon).", "def2-TZVPD single points in PySCF, in three functionals in SMD water (61 atoms): 1,070 s on 60 vCPUs (Intel Xeon)."]}